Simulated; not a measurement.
{"series": "the step the O vacancy + H₂ → 2 H on its cations, at the O vacancy of amorphous InGaZnO₄ in a stack of amorphous SiO₂ on amorphous InGaZnO₄ (model 2), by its depth at interface 1, amorphous InGaZnO₄ under amorphous SiO₂", "what_changes": "its depth, and with it the local bonds and strain, which differ from site to site", "about": "These values are gathered from the members' own records, and the series may have further members that aren't given here. A pair of members is compared in the methods that have both. The methods disagree on it if two put it in opposite orders, each by more than any stated margin, and it's otherwise too close to tell if one is within that margin. Signs are counted likewise. A percentage is null where the mean size is within the margin. Agreement between methods doesn't show that they're right.", "quantities": [{"quantity": "the barrier from the start, in eV", "methods_and_checks": ["Plane-wave PAW DFT, with waves that fade out about a cutoff of 510 eV and end at 561, the one k-point (¼, ¼, ¼) and 0.01 eV of Gaussian smearing. A learned potential proposed each route, and r²SCAN and HSE06 each relaxed its ends and its elastic band, unless a member's note says otherwise. The other hybrids are single points on HSE06's path, and the other functionals on r²SCAN's. Each member has its own lowest route, so the partner atoms can differ, as well as what the series changes. A route has a start and an end. Each is this route's own local minimum, with the reactants or the products side by side, and their lowest form can lie well under it. A site alone was relaxed once from the clean stack's structure, with no search for lower forms. Against 10 measured activation energies of H₂'s reaction with dangling bonds and of the H's loss, with zero-point terms, HSE06 was 0.35 eV off on average (16% of their size). That missed our marks, but beat predicting no change between like cases. The others' mean misses were: HISS 0.36 eV (17%), r²SCAN 0.39 eV (18%). At the Si and Ge of a channel, its barriers counted from H₂ in the gas were on average 0.33 eV too low (21%), and its energies to free an H atom 0.48 eV too high (18%). Some of the measured barriers count from H₂ dissolved in the oxide, which could move that first error by 0.1 eV (6%) either way. Those are all in Si, SiGe, SiC or SiO₂, and no other material's, passivant's or step's energy was checked."], "members": [{"member": "at a depth of 1.2 Å (O76, which was bonded to two Zn and one In)", "note": "In HSE06 the program warned that an end may lie above its minimum, which would make the barrier from it too low. In r²SCAN another route's end, with the products placed otherwise, lies 0.18 eV under this one's, so the barrier from there is that much higher.", "HSE06": 1.1, "HISS": 1.21, "r²SCAN": 1.09, "r²SCAN+rVV10": 1.14, "RPBE": 1.02}, {"member": "at a depth of 2.3 Å (O106, which was bonded to one Ga, one In and one Zn)", "HSE06": 0.94, "HISS": 1.02, "r²SCAN": 0.86, "r²SCAN+rVV10": 0.86, "RPBE": 0.93}, {"member": "at a depth of 3.2 Å (O131, which was bonded to two Ga and one Zn)", "note": "In r²SCAN another route's start, with the reactants placed otherwise, lies 0.20 eV under this one's, so the barrier from there is that much higher.", "HSE06": 0.69, "HISS": 0.73, "r²SCAN": 0.64, "r²SCAN+rVV10": 0.64, "RPBE": 0.73}, {"member": "at a depth of 6.6 Å (O110, which was bonded to three Ga and one In)", "note": "The two paths differ in whether In26–O73 and Zn53–O139 change, so some of the functionals' spread may come from that.", "HSE06": 1.25, "HISS": 1.29, "r²SCAN": 1.13, "r²SCAN+rVV10": 1.14, "RPBE": 1.29}], "agreement": {"margin": 0.05, "all methods": {"on_each_member's_sign": {"agree": 4, "disagree": 0}, "on_each_pair's_order": {"agree": 5, "disagree": 0, "too_close_to_tell": 1}}, "HISS against HSE06": {"on_each_member's_sign": {"agree": 4, "disagree": 0}, "on_each_pair's_order": {"agree": 6, "disagree": 0}, "mean_difference": 0.0675, "mean_absolute_difference_as_percent_of_the_mean_size": 6.8, "mean_absolute_difference_in_changes_between_members_as_percent_of_their_mean_size": 13.6}, "r²SCAN against HSE06": {"on_each_member's_sign": {"agree": 4, "disagree": 0}, "on_each_pair's_order": {"agree": 5, "disagree": 0, "too_close_to_tell": 1}, "mean_difference": -0.065, "mean_absolute_difference_as_percent_of_the_mean_size": 6.5, "mean_absolute_difference_in_changes_between_members_as_percent_of_their_mean_size": 19.6}, "r²SCAN+rVV10 against HSE06": {"on_each_member's_sign": {"agree": 4, "disagree": 0}, "on_each_pair's_order": {"agree": 5, "disagree": 0, "too_close_to_tell": 1}, "mean_difference": -0.05, "mean_absolute_difference_as_percent_of_the_mean_size": 7.0, "mean_absolute_difference_in_changes_between_members_as_percent_of_their_mean_size": 26.1}, "RPBE against HSE06": {"on_each_member's_sign": {"agree": 4, "disagree": 0}, "on_each_pair's_order": {"agree": 6, "disagree": 0}, "mean_difference": -0.0025, "mean_absolute_difference_as_percent_of_the_mean_size": 4.3, "mean_absolute_difference_in_changes_between_members_as_percent_of_their_mean_size": 22.3}}}, {"quantity": "the reverse barrier, in eV", "methods_and_checks": ["Plane-wave PAW DFT, with waves that fade out about a cutoff of 510 eV and end at 561, the one k-point (¼, ¼, ¼) and 0.01 eV of Gaussian smearing. A learned potential proposed each route, and r²SCAN and HSE06 each relaxed its ends and its elastic band, unless a member's note says otherwise. The other hybrids are single points on HSE06's path, and the other functionals on r²SCAN's. Each member has its own lowest route, so the partner atoms can differ, as well as what the series changes. A route has a start and an end. Each is this route's own local minimum, with the reactants or the products side by side, and their lowest form can lie well under it. A site alone was relaxed once from the clean stack's structure, with no search for lower forms. Against 10 measured activation energies of H₂'s reaction with dangling bonds and of the H's loss, with zero-point terms, HSE06 was 0.35 eV off on average (16% of their size). That missed our marks, but beat predicting no change between like cases. The others' mean misses were: HISS 0.36 eV (17%), r²SCAN 0.39 eV (18%). At the Si and Ge of a channel, its barriers counted from H₂ in the gas were on average 0.33 eV too low (21%), and its energies to free an H atom 0.48 eV too high (18%). Some of the measured barriers count from H₂ dissolved in the oxide, which could move that first error by 0.1 eV (6%) either way. Those are all in Si, SiGe, SiC or SiO₂, and no other material's, passivant's or step's energy was checked."], "members": [{"member": "at a depth of 1.2 Å (O76, which was bonded to two Zn and one In)", "note": "In HSE06 the program warned that an end may lie above its minimum, which would make the barrier from it too low. In r²SCAN another route's end, with the products placed otherwise, lies 0.18 eV under this one's, so the barrier from there is that much higher.", "HSE06": 0.93, "HISS": 1.22, "r²SCAN": 0.8, "r²SCAN+rVV10": 0.79, "RPBE": 0.46}, {"member": "at a depth of 2.3 Å (O106, which was bonded to one Ga, one In and one Zn)", "HSE06": 1.7, "HISS": 1.92, "r²SCAN": 1.63, "r²SCAN+rVV10": 1.61, "RPBE": 1.46}, {"member": "at a depth of 3.2 Å (O131, which was bonded to two Ga and one Zn)", "note": "In r²SCAN another route's start, with the reactants placed otherwise, lies 0.20 eV under this one's, so the barrier from there is that much higher.", "HSE06": 1.33, "HISS": 1.62, "r²SCAN": 1.24, "r²SCAN+rVV10": 1.23, "RPBE": 0.89}, {"member": "at a depth of 6.6 Å (O110, which was bonded to three Ga and one In)", "note": "The two paths differ in whether In26–O73 and Zn53–O139 change, so some of the functionals' spread may come from that.", "HSE06": 1.94, "HISS": 2.2, "r²SCAN": 1.83, "r²SCAN+rVV10": 1.8, "RPBE": 1.56}], "agreement": {"margin": 0.05, "all methods": {"on_each_member's_sign": {"agree": 4, "disagree": 0}, "on_each_pair's_order": {"agree": 6, "disagree": 0}}, "HISS against HSE06": {"on_each_member's_sign": {"agree": 4, "disagree": 0}, "on_each_pair's_order": {"agree": 6, "disagree": 0}, "mean_difference": 0.265, "mean_absolute_difference_as_percent_of_the_mean_size": 18.0, "mean_absolute_difference_in_changes_between_members_as_percent_of_their_mean_size": 7.1}, "r²SCAN against HSE06": {"on_each_member's_sign": {"agree": 4, "disagree": 0}, "on_each_pair's_order": {"agree": 6, "disagree": 0}, "mean_difference": -0.1, "mean_absolute_difference_as_percent_of_the_mean_size": 6.8, "mean_absolute_difference_in_changes_between_members_as_percent_of_their_mean_size": 5.9}, "r²SCAN+rVV10 against HSE06": {"on_each_member's_sign": {"agree": 4, "disagree": 0}, "on_each_pair's_order": {"agree": 6, "disagree": 0}, "mean_difference": -0.117, "mean_absolute_difference_as_percent_of_the_mean_size": 8.0, "mean_absolute_difference_in_changes_between_members_as_percent_of_their_mean_size": 5.6}, "RPBE against HSE06": {"on_each_member's_sign": {"agree": 4, "disagree": 0}, "on_each_pair's_order": {"agree": 6, "disagree": 0}, "mean_difference": -0.383, "mean_absolute_difference_as_percent_of_the_mean_size": 25.9, "mean_absolute_difference_in_changes_between_members_as_percent_of_their_mean_size": 22.1}}}, {"quantity": "the reaction energy, in eV", "methods_and_checks": ["Plane-wave PAW DFT, with waves that fade out about a cutoff of 510 eV and end at 561, the one k-point (¼, ¼, ¼) and 0.01 eV of Gaussian smearing. A learned potential proposed each route, and r²SCAN and HSE06 each relaxed its ends and its elastic band, unless a member's note says otherwise. The other hybrids are single points on HSE06's path, and the other functionals on r²SCAN's. Each member has its own lowest route, so the partner atoms can differ, as well as what the series changes. A route has a start and an end. Each is this route's own local minimum, with the reactants or the products side by side, and their lowest form can lie well under it. A site alone was relaxed once from the clean stack's structure, with no search for lower forms. Against 10 measured activation energies of H₂'s reaction with dangling bonds and of the H's loss, with zero-point terms, HSE06 was 0.35 eV off on average (16% of their size). That missed our marks, but beat predicting no change between like cases. The others' mean misses were: HISS 0.36 eV (17%), r²SCAN 0.39 eV (18%). At the Si and Ge of a channel, its barriers counted from H₂ in the gas were on average 0.33 eV too low (21%), and its energies to free an H atom 0.48 eV too high (18%). Some of the measured barriers count from H₂ dissolved in the oxide, which could move that first error by 0.1 eV (6%) either way. Those are all in Si, SiGe, SiC or SiO₂, and no other material's, passivant's or step's energy was checked."], "members": [{"member": "at a depth of 1.2 Å (O76, which was bonded to two Zn and one In)", "note": "In HSE06 the program warned that an end may lie above its minimum, which would make the barrier from it too low. In r²SCAN another route's end, with the products placed otherwise, lies 0.18 eV under this one's, so the barrier from there is that much higher.", "HSE06": 0.18, "HISS": -0.01, "r²SCAN": 0.29, "r²SCAN+rVV10": 0.34, "RPBE": 0.56}, {"member": "at a depth of 2.3 Å (O106, which was bonded to one Ga, one In and one Zn)", "HSE06": -0.75, "HISS": -0.9, "r²SCAN": -0.77, "r²SCAN+rVV10": -0.75, "RPBE": -0.53}, {"member": "at a depth of 3.2 Å (O131, which was bonded to two Ga and one Zn)", "note": "In r²SCAN another route's start, with the reactants placed otherwise, lies 0.20 eV under this one's, so the barrier from there is that much higher.", "HSE06": -0.64, "HISS": -0.89, "r²SCAN": -0.6, "r²SCAN+rVV10": -0.59, "RPBE": -0.16}, {"member": "at a depth of 6.6 Å (O110, which was bonded to three Ga and one In)", "note": "The two paths differ in whether In26–O73 and Zn53–O139 change, so some of the functionals' spread may come from that.", "HSE06": -0.69, "HISS": -0.91, "r²SCAN": -0.7, "r²SCAN+rVV10": -0.66, "RPBE": -0.27}], "agreement": {"margin": 0.05, "all methods": {"on_each_member's_sign": {"agree": 3, "disagree": 0, "too_close_to_tell": 1}, "on_each_pair's_order": {"agree": 3, "disagree": 0, "too_close_to_tell": 3}}, "HISS against HSE06": {"on_each_member's_sign": {"agree": 3, "disagree": 0, "too_close_to_tell": 1}, "on_each_pair's_order": {"agree": 3, "disagree": 0, "too_close_to_tell": 3}, "mean_difference": -0.203, "mean_absolute_difference_as_percent_of_the_mean_size": 35.8, "mean_absolute_difference_in_changes_between_members_as_percent_of_their_mean_size": 11.6}, "r²SCAN against HSE06": {"on_each_member's_sign": {"agree": 4, "disagree": 0}, "on_each_pair's_order": {"agree": 5, "disagree": 0, "too_close_to_tell": 1}, "mean_difference": 0.03, "mean_absolute_difference_as_percent_of_the_mean_size": 8.0, "mean_absolute_difference_in_changes_between_members_as_percent_of_their_mean_size": 15.5}, "r²SCAN+rVV10 against HSE06": {"on_each_member's_sign": {"agree": 4, "disagree": 0}, "on_each_pair's_order": {"agree": 5, "disagree": 0, "too_close_to_tell": 1}, "mean_difference": 0.06, "mean_absolute_difference_as_percent_of_the_mean_size": 10.6, "mean_absolute_difference_in_changes_between_members_as_percent_of_their_mean_size": 17.6}, "RPBE against HSE06": {"on_each_member's_sign": {"agree": 4, "disagree": 0}, "on_each_pair's_order": {"agree": 5, "disagree": 0, "too_close_to_tell": 1}, "mean_difference": 0.375, "mean_absolute_difference_as_percent_of_the_mean_size": 66.4, "mean_absolute_difference_in_changes_between_members_as_percent_of_their_mean_size": 28.9}}}, {"quantity": "the top's height over the separated reactants, with the site neutral, any molecule in the gas and any carrier at the band edge of amorphous InGaZnO₄, in eV", "methods_and_checks": ["Plane-wave PAW DFT, with waves that fade out about a cutoff of 510 eV and end at 561, the one k-point (¼, ¼, ¼) and 0.01 eV of Gaussian smearing. A learned potential proposed each route, and r²SCAN and HSE06 each relaxed its ends and its elastic band, unless a member's note says otherwise. The other hybrids are single points on HSE06's path, and the other functionals on r²SCAN's. Each member has its own lowest route, so the partner atoms can differ, as well as what the series changes. A route has a start and an end. Each is this route's own local minimum, with the reactants or the products side by side, and their lowest form can lie well under it. A site alone was relaxed once from the clean stack's structure, with no search for lower forms. Against 10 measured activation energies of H₂'s reaction with dangling bonds and of the H's loss, with zero-point terms, HSE06 was 0.35 eV off on average (16% of their size). That missed our marks, but beat predicting no change between like cases. The others' mean misses were: HISS 0.36 eV (17%), r²SCAN 0.39 eV (18%). At the Si and Ge of a channel, its barriers counted from H₂ in the gas were on average 0.33 eV too low (21%), and its energies to free an H atom 0.48 eV too high (18%). Some of the measured barriers count from H₂ dissolved in the oxide, which could move that first error by 0.1 eV (6%) either way. Those are all in Si, SiGe, SiC or SiO₂, and no other material's, passivant's or step's energy was checked."], "members": [{"member": "at a depth of 1.2 Å (O76, which was bonded to two Zn and one In)", "note": "In HSE06 the program warned that an end may lie above its minimum, which would make the barrier from it too low. In r²SCAN another route's end, with the products placed otherwise, lies 0.18 eV under this one's, so the barrier from there is that much higher.", "HSE06": 1.33, "HISS": 1.37, "r²SCAN": 1.23, "r²SCAN+rVV10": 1.18, "RPBE": 1.55}, {"member": "at a depth of 2.3 Å (O106, which was bonded to one Ga, one In and one Zn)", "HSE06": 1.39, "HISS": 1.41, "r²SCAN": 1.2, "r²SCAN+rVV10": 1.09, "RPBE": 1.69}, {"member": "at a depth of 6.6 Å (O110, which was bonded to three Ga and one In)", "note": "The two paths differ in whether In26–O73 and Zn53–O139 change, so some of the functionals' spread may come from that.", "HSE06": 1.82, "HISS": 1.77, "r²SCAN": 1.64, "r²SCAN+rVV10": 1.53, "RPBE": 2.24}], "agreement": {"margin": 0.05, "all methods": {"on_each_member's_sign": {"agree": 3, "disagree": 0}, "on_each_pair's_order": {"agree": 2, "disagree": 1}}, "HISS against HSE06": {"on_each_member's_sign": {"agree": 3, "disagree": 0}, "on_each_pair's_order": {"agree": 2, "disagree": 0, "too_close_to_tell": 1}, "mean_difference": 0.00333, "mean_absolute_difference_as_percent_of_the_mean_size": 2.4, "mean_absolute_difference_in_changes_between_members_as_percent_of_their_mean_size": 18.4}, "r²SCAN against HSE06": {"on_each_member's_sign": {"agree": 3, "disagree": 0}, "on_each_pair's_order": {"agree": 2, "disagree": 0, "too_close_to_tell": 1}, "mean_difference": -0.157, "mean_absolute_difference_as_percent_of_the_mean_size": 10.4, "mean_absolute_difference_in_changes_between_members_as_percent_of_their_mean_size": 18.4}, "r²SCAN+rVV10 against HSE06": {"on_each_member's_sign": {"agree": 3, "disagree": 0}, "on_each_pair's_order": {"agree": 2, "disagree": 1}, "mean_difference": -0.247, "mean_absolute_difference_as_percent_of_the_mean_size": 16.3, "mean_absolute_difference_in_changes_between_members_as_percent_of_their_mean_size": 30.6}, "RPBE against HSE06": {"on_each_member's_sign": {"agree": 3, "disagree": 0}, "on_each_pair's_order": {"agree": 3, "disagree": 0}, "mean_difference": 0.313, "mean_absolute_difference_as_percent_of_the_mean_size": 20.7, "mean_absolute_difference_in_changes_between_members_as_percent_of_their_mean_size": 40.8}}}]}